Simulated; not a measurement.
{"formula": "Ba3(AsO4)2", "space_group": "R-3m", "property": "point defect", "of": {"defect": "La on Ba's site", "site": ["Ba", "3a", 0, 0, 0]}, "method": {"name": "r²SCAN supercell at one k-point, searched from several starting structures in PBEsol, relaxed in VASP, given its energies by single points in our DFT code, corrected for its size, and set against HSE06's band edges", "program": "VASP 6.6.1 for the supercells' structures, with our DFT code for their energies, our DFT code for the band edges and the permittivity, and pydefect 0.10.1 for the correction", "known_error": "Twenty donors' levels were 0.15 eV from measured ones on average, but the seven deeper than 0.1 eV were 0.4 off and the worst 1.4; formation energies were 0.5 eV off for Schottky and Frenkel pairs, nearly all in halides, and a like calculation of neutral oxygen vacancies was 0.8 eV off. All those tests but the oxygen vacancies' had VASP's energies for the supercells, and not our DFT code's. The cells weren't relaxed again in our DFT code, which would usually change the energies only slightly."}, "notes": ["This La has its usual valence at a charge of +1, so at −1 the last electrons may be trapped on the host's atoms beside it. Only the nearest neighbours are listed, so longer bonds may be left out. HSE06 often makes so wide a gap too narrow, by a few tenths of an eV or, in the widest, by over 2 eV, so levels may lie further from one edge or both than is given, and one just inside the true gap may be missed. The edges' error also passes into the formation energies of charged states, and of those with a shallow or localised carrier.", "The remaining notes are on the crystal's structure and ground state.", "The gap in r²SCAN is typically 20 to 30% too narrow, by our tests."], "caution": "Some of these results are doubtful; see the notes after them.", "structure": {"cell": {"a": 5.783, "c": 21.291}, "sites": [["Ba", "3a", 0, 0, 0], ["Ba", "6c", 0, 0, 0.2061], ["As", "6c", 0, 0, 0.4071], ["O", "6c", 0, 0, 0.3279], ["O", "18h", 0.1595, 0.8405, 0.5659]], "relaxed_in": "r²SCAN", "starting_structure": "a measured one from the Crystallography Open Database"}, "values": {"host_band_gap_eV": 6.28, "stable_charges": [1, -1], "transition_levels": [{"charges": "+1/-1", "above_valence_band_eV": 4.48, "below_conduction_band_eV": 1.8}], "formation_energy_with_fermi_level_at_valence_band_top_eV": {"+1": -2.91, "0": 2.29, "-1": 6.04}, "formation_energy_with_fermi_level_in_mid_gap_eV": 0.23, "growth_for_these_energies": {"favours_the_defect": "most", "chemical_potentials_from_elements_at_0_K_eV": {"La": -5.03, "Ba": -3.58}, "in_equilibrium_with": ["solid La₃O₃(AsO₄) (structure by analogy)", "solid LaAsO₃ from the Materials Project"]}}, "ground_state": {"method": "r²SCAN", "program": "our DFT code", "energy_above_hull_meV_per_atom": 0, "magnetic_order": "none"}, "notes_on_the_results": {"notes": ["Charges from +1 to −1 were calculated, in a supercell of 52 atoms whose images lie 9.7 Å apart. There, at one mean-value k-point, away from Γ, VASP relaxed 14 defect structures with PBEsol, and then, with r²SCAN, the best at each charge that the defect held. A relaxation stops, often at its first step in the second functional, once it is predicted to gain under 4 meV more in the first or 8 meV in the second, and that gain is counted. One that runs out of steps may have up to 50 meV left. The size correction (after Kumagai and Oba) uses a static permittivity of 10 to 23 by axis. Of two sites it is on the one that is lowest at a charge of +1, by 0.06 eV in PBEsol. Its other charges were started only there, and on another site its levels may differ.", "Aligned by the mean electrostatic potential, HSE06's valence-band top lies 0.82 eV below r²SCAN's, and its conduction-band bottom 0.34 eV above r²SCAN's, whose gap is 5.12 eV with the supercell's settings. Unless it is said below, a deep level stays put while those edges move, so its depth changes by that edge's shift.", "The formation energies and levels are from single points in our DFT code with r²SCAN, at the same k-point, on the structures that VASP relaxed: the perfect cell's and the defect's at charges of +1, 0 and −1. The elements' energies are our DFT code's too, as the chemical potentials are. The structures, the spins and the orbitals that decide which states count are VASP's. So are r²SCAN's own gap and band edges above.", "The level (+1/−1) takes more than one electron at once (negative U), and there the charge 0 lies 0.72 eV higher.", "At a charge of +1, it has 9 O at 2.54 to 3.23 Å, where Ba had 12 O at 2.76 to 3.34 Å (of which 3 O are now 3.62 to 3.94 Å away), and lies 0.3 Å off the site. At a charge of −1, it has 8 O at 2.37 to 2.90 Å, where Ba had 12 O at 2.76 to 3.34 Å (of which 4 O are now 3.56 to 3.98 Å away), and lies 0.4 Å off the site, and one O atom has moved 1.6 Å off its site.", "At a charge of −1 at least one starting structure didn't settle, or rearranged the whole cell, and is left out. Where La has a partly filled d or f shell, its levels are less sure, since r²SCAN misplaces such a shell.", "O₂ is taken as no richer than at 1000 K and 1 bar, and all else is at 0 K. With the Fermi level less than 2.91 eV above the valence-band top, or less than 0.24 eV below the conduction-band bottom, its energy is below zero, so it would form until it had pushed the Fermi level back."]}, "run_times": {"this_property": ["Our DFT code, r²SCAN single point, 5 runs: from 7 s (13 atoms, 4×4×4 k-mesh) to 68 s (52 atoms, 1 k-point, spin-polarised) on 4 vCPUs, summing to 2.0 min.", "Our DFT code, HSE06 single point with band energies (13 atoms, 25 k-points, bands at 1 k-point): 20 s on 16 vCPUs (AMD EPYC).", "Our DFT code, r²SCAN single point with band energies (13 atoms, 108 k-points, bands at 4 k-points): 11 s on 4 vCPUs (AMD EPYC).", "Our DFT code, r²SCAN DFPT Γ-point phonons, permittivity and Born charges with their ground state (13 atoms, 4×4×4 k-mesh, further k-points of its own for the field's response): 24 s on 16 vCPUs (AMD EPYC).", "pydefect, finite-size charge corrections, 12 runs: 2 to 4 s each on 4 vCPUs, summing to 28 s.", "Its runs, timed or not, include those on the perfect crystal, and any on an element, but not those behind its hull of competing phases."]}}